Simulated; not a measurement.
{"formula": "Ca3Cu", "space_group": "Cmcm", "property": "Bader charges", "method": {"name": "r²SCAN+rVV10, with Bader's analysis of the density", "program": "our DFT code", "known_error": "In our tests on over 100 crystals, our DFT code's and VASP's mean charges of an element differed by 0.01 e in the median, and by about 0.3 e at most, in perchlorates, where our DFT code's match a calculation with all the electrons."}, "notes": ["A Bader charge is not an oxidation state: in a salt it's usually smaller, and in an alloy it also counts how the atoms share the space.", "Our own script averages the atoms' charges, and gives any maximum of the density on a bond between two like atoms of a non-metal or metalloid to those atoms.", "Electrons between the atoms, as in an electride, count as an atom's unless the density has a maximum there."], "caution": "The crystal's structure or ground state is in some doubt; see the notes after the results.", "structure": {"cell": {"a": 3.99, "b": 13.074, "c": 9.874}, "sites": [["Ca", "4c", 0, 0.0799, 0.25], ["Ca", "8f", 0, 0.3556, 0.0678], ["Cu", "4c", 0, 0.7479, 0.25]], "relaxed_in": "r²SCAN+rVV10", "starting_structure": "a calculated one from the Alexandria database"}, "values": {"mean_charges_e": {"Ca": 1.04, "Cu": -3.11}, "mean_basin_volumes_Å3": {"Ca": 22.3, "Cu": 61.9}}, "ground_state": {"method": "r²SCAN+rVV10", "program": "our DFT code", "energy_above_hull_meV_per_atom": 30, "magnetic_order": "none"}, "notes_on_the_results": {"notes": ["The remaining notes are on the crystal's structure and ground state.", "No moments are counted, by the atomic spheres and the net moment, but the run that gives the ground state's energy is spin-polarised, which the real crystal may not be. Its spin density's absolute value adds up to 0.12 μB per atom. Other results here may be for a state without spin."]}, "run_times": {"this_property": ["Our DFT code, r²SCAN+rVV10 single point with Bader charges (8 atoms, 384 k-points, spin-polarised): 70 s on 16 vCPUs (AMD EPYC)."]}}